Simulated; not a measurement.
{"formula": "MgAl2Te3Se", "space_group": "P1", "property": "Seebeck coefficient against doping and temperature", "of": {"carriers": "electrons"}, "method": {"name": "Boltzmann equation at a constant relaxation time, on HSE06's bands with spin–orbit coupling, as our own script fitted them to its levels and r²SCAN's", "program": "The DFT code and BoltzTraP2 26.3.1", "known_error": "In our only tests with gaps over 1 eV in r²SCAN, on three oxides and TiCoSb, whose gaps reach 2.2 eV, it fell short of all 14 measured coefficients, typically by a third."}, "notes": ["BoltzTraP2 interpolated the bands from 620 k-points that symmetry leaves distinct, and misses further points near the edges by about 2 meV.", "Each mass is that of one parabolic band with as many electrons and the same conductivity or Seebeck coefficient.", "The values without an axis are for grains of all orientations side by side. In so low a symmetry the axes are the conductivity's principal ones, which are found anew at each doping and temperature.", "While one sign of carrier conducts, the coefficient depends on how the relaxation time changes with energy, and not on its length. The second set of values has scattering in proportion to the density of states, which in doped crystals missed measurements by more, nearly always falling short, and sometimes had the wrong sign.", "Doping only moves the Fermi level in the static crystal's bands, which is crude at 10²¹ per cm³. Phonon drag and polarons are left out, and whether the crystal can be so doped or so heated isn't calculated.", "The remaining notes are on the crystal's structure and ground state.", "The gap in r²SCAN+rVV10 is typically 20 to 30% too narrow, by our tests.", "With spin–orbit coupling a gap in r²SCAN+rVV10 is usually too narrow, so it needn't be nearer the real one than the gap without."], "structure": {"cell": {"a": 6.065, "b": 6.126, "c": 7.12, "alpha": 115.15, "beta": 113.92, "gamma": 90.99}, "sites": [["Mg", "1a", 0, 0, 0], ["Al", "1a", 0.5259, 0.5261, 0.0039], ["Al", "1a", 0.7603, 0.286, 0.5198], ["Te", "1a", 0.1463, 0.1438, 0.7357], ["Te", "1a", 0.4037, 0.8854, 0.2825], ["Te", "1a", 0.9043, 0.4293, 0.2813], ["Se", "1a", 0.6249, 0.6222, 0.7473]], "relaxed_in": "r²SCAN+rVV10", "starting_structure": "a calculated one from the Open Quantum Materials Database"}, "values": {"net_doping_per_cm3": [1e+18, 1e+19, 1e+20, 1e+21], "seebeck_coefficient_microvolt_per_K": {"300 K": [-391, -202, -92, -46], "600 K": [-525, -333, -183, -86], "900 K": [-625, -429, -254, -120]}, "seebeck_coefficient_with_scattering_by_density_of_states_microvolt_per_K": {"300 K": [-337, -150, -4, -18], "600 K": [-422, -227, -62, -28], "900 K": [-492, -296, -119, -38]}, "seebeck_coefficient_by_axis_microvolt_per_K": {"best conducting": {"300 K": [-385, -196, -78, -44], "600 K": [-506, -313, -165, -84], "900 K": [-606, -411, -239, -120]}, "second": {"300 K": [-388, -201, -95, -45], "600 K": [-526, -335, -200, -83], "900 K": [-639, -444, -267, -118]}, "third": {"300 K": [-412, -224, -113, -50], "600 K": [-563, -369, -193, -93], "900 K": [-641, -444, -262, -123]}}, "conductivity_over_relaxation_time_1e18_per_ohm_m_s": {"300 K": [0.072, 0.72, 6.2, 51], "600 K": [0.065, 0.64, 5.9, 49], "900 K": [0.057, 0.57, 5.4, 46]}, "conductivity_over_relaxation_time_by_axis_1e18_per_ohm_m_s": {"best conducting": {"300 K": [0.12, 1.2, 8.7, 59], "600 K": [0.095, 0.93, 7.8, 57], "900 K": [0.077, 0.76, 6.9, 54]}, "second": {"300 K": [0.062, 0.61, 5.3, 52], "600 K": [0.055, 0.55, 5.2, 49], "900 K": [0.051, 0.5, 5.0, 45]}, "third": {"300 K": [0.039, 0.4, 4.7, 42], "600 K": [0.045, 0.45, 4.6, 41], "900 K": [0.045, 0.45, 4.4, 39]}}, "fermi_level_above_the_conduction_band_bottom_eV": {"300 K": [-0.05, 0.02, 0.15, 0.37], "600 K": [-0.17, -0.04, 0.11, 0.36], "900 K": [-0.32, -0.14, 0.06, 0.33]}, "conductivity_mass_in_electron_masses": {"300 K": [0.39, 0.39, 0.45, 0.55], "600 K": [0.43, 0.44, 0.48, 0.57], "900 K": [0.49, 0.49, 0.52, 0.61]}, "seebeck_mass_in_electron_masses": {"300 K": [0.45, 0.46, 0.7, 1.5], "600 K": [0.64, 0.66, 0.89, 1.5], "900 K": [0.92, 0.94, 1.1, 1.5]}, "highest_power_factor_over_relaxation_time_1e10_W_per_m_K2_s": {"300 K": 12, "600 K": 37, "900 K": 66}, "doping_at_that_power_factor_per_cm3": {"300 K": 7e+20, "600 K": 8e+20, "900 K": 1e+21}, "seebeck_coefficient_at_that_power_factor_microvolt_per_K": {"300 K": -57, "600 K": -96, "900 K": -122}, "with_a_coefficient_of_at_least_100_microvolt_per_K": {"highest_power_factor_over_relaxation_time_1e10_W_per_m_K2_s": {"300 K": 4.4, "600 K": 37}, "doping_at_that_power_factor_per_cm3": {"300 K": 7e+19, "600 K": 7e+20}, "seebeck_coefficient_at_that_power_factor_microvolt_per_K": {"300 K": -100, "600 K": -101}}, "gap_of_these_bands_eV": 2.71}, "ground_state": {"method": "r²SCAN+rVV10", "program": "dft", "energy_above_hull_meV_per_atom": 10, "magnetic_order": "none"}, "notes_on_the_results": {"notes": ["The bands are r²SCAN's, corrected by a fit to HSE06's own levels at 50 k-points. Near the edges the fit misses a point that is left out of it by about 5 meV, on average.", "The bands have a gap of 2.71 eV, against a gap of 2.42 eV in r²SCAN with spin–orbit coupling.", "Within 0.3 eV of their bottom, the conduction bands have minima at Γ (one valley), at the zone-boundary point k = (0, 0, 0.5) (one valley, 0.12 eV higher), at the zone-boundary point k = (0.5, 0.5, −0.5) (one valley, 0.17 eV higher), at the zone-boundary point k = (0, 0, 0.5) (one valley, 0.23 eV higher) and further off at other points. Here k is in the reciprocal axes of the conventional cell. Valleys with a barrier of under 15 meV between them count as one.", "The highest power factor is sought among the dopings of 10¹⁷ to 10²¹ per cm³ that give the coefficient the carriers' own sign, and leave the Fermi level within 0.5 eV of the gap. At 300 and 600 K its coefficient is under 100 μV/K in size, so the carriers' own conduction of heat would leave a poor thermoelectric."]}, "run_times": {"this_property": ["r²SCAN single point, 2 runs (7 atoms): 12 s (48 k-points) and 35 s (180 k-points) on 4 vCPUs (AMD EPYC).", "r²SCAN single point with band energies (7 atoms, 48 k-points, bands at 197 k-points): 13 s on 16 vCPUs (AMD EPYC).", "r²SCAN single point with band energies, 2 runs (7 atoms, 48 k-points): 18 s (bands at 30 k-points) and 23 s (bands at 82 k-points) on 4 vCPUs (AMD EPYC).", "r²SCAN+SOC single point with band energies, 8 runs (7 atoms, 48 k-points): from 10 s (bands at 13 k-points) to 98 s (bands at 131 k-points) on 16 vCPUs, summing to 4.4 min.", "Gaussian-process model of a hybrid's correction to the bands, 3 runs: 4 s each on 4 vCPUs (AMD EPYC), summing to 12 s.", "HSE06+SOC single point with band energies, 2 runs (7 atoms, 3×3×3 k-mesh, light settings): 2.1 min (bands at 20 k-points) and 2.2 min (bands at 16 k-points) on 16 vCPUs (AMD EPYC).", "BoltzTraP2, band interpolation and Boltzmann transport (7 atoms, 18 bands, 620 irreducible k-points): 10 s on 4 vCPUs (AMD EPYC).", "BoltzTraP2, band interpolation and search for valleys (7 atoms, 18 bands, 620 irreducible k-points): 6 s on 4 vCPUs (AMD EPYC).", "Together these used 2.5 vCPU-hours."]}}